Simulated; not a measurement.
{"formula": "RbCl", "space_group": "Fm-3m", "property": "the elastic constants, and the bulk, shear and Young's moduli, in a hybrid", "method": {"name": "small strains in a hybrid, starting from the crystal as relaxed in r²SCAN0", "program": "dft", "run_in": "r²SCAN0", "as_run": ["The DFT code strained the relaxed crystal in r²SCAN0. Its stresses are corrected for a coarse k-mesh by runs of r²SCAN."], "in_general": "The crystal is strained slightly along each independent direction, in the hybrid that relaxed it and its own magnetic order. Each cell's atoms are relaxed on a coarse k-mesh, and r²SCAN's change of stress on a fine one corrects for that, except in a magnetic or correlated insulator, or where a strain nearly closes r²SCAN's gap. The moduli are Hill's means at 0 K. The DFT code relaxes the crystal and each strained cell's atoms, and gives the stresses. Our own scripts combine them and fit the constants."}, "notes": ["The DFT code strained the relaxed crystal in r²SCAN0. Its stresses are corrected for a coarse k-mesh by runs of r²SCAN."], "caution": "Some of these results are doubtful; see the notes after them.", "structure": {"cell": {"a": 6.599}, "sites": [["Rb", "4a", 0, 0, 0], ["Cl", "4b", 0.5, 0.5, 0.5]], "relaxed_in": "r²SCAN0", "starting_structure": "a measured one from the Crystallography Open Database"}, "values": {"bulk_modulus_in_GPa": 17, "shear_modulus_in_GPa": 9, "Young's_modulus_in_GPa": 22}, "notes_on_the_results": {"notes": ["Elastic constants in GPa (atoms relaxed under strains of about 1%): C₁₁ = 40.7, C₁₂ = 5.2, C₄₄ = 4.9.", "A polycrystal, by Hill's mean: bulk modulus 17.0 GPa, shear modulus 8.5 GPa, Young's modulus 21.9 GPa, Poisson's ratio 0.29. The crystal is so anisotropic that the mean is only a rough guide, since Reuss's and Voigt's bounds put the shear modulus between 6.9 and 10.1 GPa.", "Held at the hybrid's lattice and not its own, and with its atoms relaxed, r²SCAN gives a bulk modulus of 17.4 GPa and a shear modulus of 8.4 GPa."]}, "run_times": {"this_calculation": ["r²SCAN relaxation in a fixed cell for the elastic constants, 3 runs (2 atoms, 7×7×7 k-mesh, 1 step): 1 to 2 s each on 4 vCPUs (AMD EPYC), summing to 5 s.", "r²SCAN0 relaxation in a fixed cell for the elastic constants, 2 runs (2 atoms, 4×4×4 k-mesh, 1 step): 5 to 7 s each on 16 vCPUs.", "r²SCAN single point for the elastic constants, 4 runs (2 atoms): from 1 s (4×4×4 k-mesh) to 1 s (7×7×7 k-mesh) on 4 vCPUs (AMD EPYC), summing to 4 s.", "Together these used 3.8 vCPU-minutes."]}}